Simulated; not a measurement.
{"formula": "BaPbZn2F8", "space_group": "I-4", "property": "electric field gradients and quadrupole couplings", "method": {"name": "r²SCAN", "program": "dft", "known_error": "In our tests on 74 crystals, 83 quadrupole couplings of various elements lay typically 10% from the measured ones, and within 25% four times in five, though small ones can be far off."}, "notes": ["The gradients are for atoms at rest. Vzz is the tensor's principal value of largest size. A coupling is the size of eQVzz/h, for the isotope's tabulated quadrupole moment Q (Stone, IAEA, INDC(NDS)-0833, 2021). A site's number counts its element's sites in the structure's order.", "Spin–orbit coupling is left out, which can move the gradients at and beside Pb. In our tests it moved some heavy elements' by next to nothing, and Bi's in Bi₂Se₃ by over half.", "We haven't compared a gradient at Pb with measurement, so the known error doesn't cover it.", "The remaining notes are on the crystal's structure and ground state.", "Without spin–orbit coupling, the gap in r²SCAN of a halide of Tl or Pb is typically about 10% too narrow.", "With spin–orbit coupling a gap in r²SCAN is usually too narrow, so it needn't be nearer the real one than the gap without."], "structure": {"cell": {"a": 5.583, "c": 12.128}, "sites": [["Ba", "2a", 0, 0, 0], ["Pb", "2c", 0, 0.5, 0.25], ["Zn", "2b", 0, 0, 0.5], ["Zn", "2d", 0, 0.5, 0.75], ["F", "8g", 0.1461, 0.2496, 0.4147], ["F", "8g", 0.1639, 0.7463, 0.83]], "relaxed_in": "r²SCAN", "starting_structure": "a calculated one from the Alexandria database"}, "values": {"sites": {"Ba": {"Vzz_1e21_V_per_m2": -4.29, "asymmetry": 0.0, "isotope": "137Ba", "quadrupole_coupling_size_MHz": 24.5, "highest_NQR_line_MHz": 12.2}, "Pb": {"Vzz_1e21_V_per_m2": -2.07, "asymmetry": 0.0}, "Zn1": {"Vzz_1e21_V_per_m2": 1.53, "asymmetry": 0.0, "Vzz_axis": "along c", "isotope": "67Zn", "quadrupole_coupling_size_MHz": 4.52, "highest_NQR_line_MHz": 1.36}, "Zn2": {"Vzz_1e21_V_per_m2": 3.56, "asymmetry": 0.0, "Vzz_axis": "along c", "isotope": "67Zn", "quadrupole_coupling_size_MHz": 10.5, "highest_NQR_line_MHz": 3.15}, "F1": {"Vzz_1e21_V_per_m2": 7.84, "asymmetry": 0.17}, "F2": {"Vzz_1e21_V_per_m2": 7.33, "asymmetry": 0.37}}}, "ground_state": {"method": "r²SCAN", "program": "dft", "energy_above_hull_meV_per_atom": 46, "magnetic_order": "none"}, "run_times": {"this_property": ["r²SCAN single point with electric field gradients (12 atoms, 200 k-points): 24 s on 4 vCPUs (Intel Xeon)."]}}